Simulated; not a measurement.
{"material": "amorphous Ta₅₉Al₂₂Hf₁₉ oxide", "family": "amorphous high-κ oxides", "design": {"base": "Ta", "second": "Hf", "second_percent": 19, "third": "Al", "third_percent": 22, "fourth": null, "fourth_percent": 0, "nitrogen": 0}, "nominal_atomic_percent": {"Al": 6.91, "Hf": 5.97, "O": 68.6, "Ta": 18.52}, "method": "One cell of this glass, which learned potentials quenched from the melt and DFT then relaxed. One cell's values scatter about the glass's. Springs kept the hot anions from pairing. So fast a quench leaves more disorder than a real glass has, and the composition may really crystallise or unmix. VASP then calculated the cells in r²SCAN+rVV10 at one k-point, without spin. A cell counts as relaxed if no force is over 0.15 eV/Å. A learned potential proposes how the ions follow a strain or a field, and directions in which it slides are pinned. That can leave one cell's modulus a fifth too high. The moduli are Voigt's averages, an upper bound. Neighbours are counted within 1.32 times the cation's usual distance to its three nearest anions, and their means are over the cations. The mean bond length averages each kind of bond's median. The formation energy is from the elements' crystals and molecules, whose runs had their own cutoff and k-meshes, with no correction. The electrons' responses are plain r²SCAN's. The spectrum is of independent electrons on a finer mesh, with the empty bands raised by HSE06's shift. Tauc's line is fitted where α is 30,000 to 200,000 per cm, and no gap is given where it ends well below the cells' lowest transitions. The index is at 633 nm, from ε∞ in a finite field, with that spectrum's dispersion.", "check_against_measurements": {"summary": "Against measurements on dense films and bulk glasses of oxides and oxynitrides, this method's mean error, and its root-mean-square error in a change, were: density 1% low and 5% (45 cases); Young's modulus 18% low and 21% (29 cases); index 1% high and 3% (34 cases); dielectric constant κ 3% low and 37% (76 cases); Tauc gap 13% low and 23% (31 cases, and 1 with no value). Over amorphous materials of all sorts, they were 1% high and 2% for 50 bond lengths, and 1% high and 13% for 53 coordination numbers. No formation energy or thermal conductivity was compared.", "properties": {"density": {"bar": "met", "least_change_taken_as_resolved": "12%"}, "Young's modulus": {"bar": "missed, with an error in a change of 21% (23% among films), against a bar of 11% and 64% for predicting no change", "least_change_taken_as_resolved": "26%"}, "refractive index": {"bar": "missed, with an error in a change of 4.1% among films, against a bar of 3.5% and 19% for predicting no change", "least_change_taken_as_resolved": "7%"}, "dielectric constant κ": {"bar": "missed, with an error in a change of 37% (45% among films), against a bar of 15% and 90% for predicting no change", "least_change_taken_as_resolved": "57%"}, "Tauc gap": {"bar": "missed, with an error in a change of 23%, against a bar of 9% and 39% for predicting no change", "least_change_taken_as_resolved": "26%"}, "mean bond length": {"bar": "missed, with an error in a change of 2.7% among films, against a bar of 2% and 22% for predicting no change", "least_change_taken_as_resolved": "4%"}, "mean coordination number": {"bar": "missed, with an error in a change of 13% (15% among films), against a bar of 10% and 69% for predicting no change", "least_change_taken_as_resolved": "17%"}}}, "atoms_in_the_cell": {"Al": 7, "Hf": 6, "O": 70, "Ta": 19}, "density_g_per_cm3": 7.1, "youngs_modulus_gpa": 113.239, "mean_coordination": 5.406, "mean_bond_length_angstrom": 1.958, "formation_energy_ev_per_atom": -3.163, "static_dielectric_constant": 15.245, "refractive_index": 2.014, "tauc_gap_ev": 4.806, "bulk_modulus_gpa": 84.288, "shear_modulus_gpa": 44.37, "electronic_dielectric_constant": 3.913, "hse06_gap_between_levels_at_gamma_ev": 4.723, "failures": [], "structure_from_the_learned_potential": {"cubic_cell_side_angstrom": 11.196, "positions_angstrom": {"Al": [[6.236, 8.387, 3.829], [5.708, 2.768, 5.375], [9.588, 5.928, 4.966], [10.072, 7.0, 7.166], [10.203, 3.274, 6.408], [3.248, 4.027, 3.548], [10.309, 0.351, 6.095]], "Hf": [[4.382, 6.387, 7.792], [4.868, 2.36, 8.41], [5.89, 6.618, 0.97], [7.289, 4.826, 7.712], [0.406, 5.922, 1.22], [8.98, 7.551, 2.254]], "O": [[6.258, 1.554, 6.841], [10.586, 2.911, 9.577], [2.941, 5.199, 6.731], [0.297, 6.127, 7.778], [4.588, 5.413, 0.096], [8.448, 6.114, 3.663], [5.196, 4.572, 8.106], [10.409, 4.355, 4.97], [8.573, 0.086, 5.999], [4.169, 2.774, 10.289], [9.455, 7.697, 8.658], [11.141, 10.236, 5.304], [6.889, 5.057, 1.86], [1.184, 1.618, 10.907], [4.91, 10.326, 5.667], [9.596, 2.647, 2.543], [3.266, 3.494, 1.886], [8.004, 9.667, 9.636], [8.811, 5.865, 6.6], [2.007, 3.212, 4.629], [9.173, 8.527, 0.416], [4.483, 8.651, 3.694], [2.771, 10.963, 1.157], [2.687, 5.675, 3.809], [2.488, 10.074, 6.672], [2.07, 7.027, 1.499], [6.521, 4.396, 5.85], [2.07, 8.421, 4.129], [6.844, 2.997, 8.977], [6.934, 7.936, 2.256], [8.858, 3.312, 7.537], [4.351, 8.035, 1.22], [6.774, 9.738, 7.395], [6.451, 6.871, 8.088], [4.287, 0.344, 8.569], [10.495, 7.412, 5.468], [6.262, 1.28, 4.391], [8.599, 0.991, 10.146], [1.589, 0.065, 9.007], [9.49, 5.984, 0.874], [5.176, 10.828, 1.943], [10.834, 0.942, 7.684], [0.465, 4.387, 2.508], [5.66, 9.679, 10.557], [10.714, 10.796, 0.112], [11.181, 6.904, 10.554], [2.996, 9.416, 10.364], [3.911, 7.536, 6.177], [4.95, 6.179, 2.836], [0.525, 10.079, 2.497], [10.966, 7.204, 2.745], [6.744, 1.973, 1.841], [6.907, 10.036, 4.129], [0.852, 1.565, 2.605], [3.038, 6.261, 9.222], [8.028, 10.868, 1.537], [1.543, 8.534, 8.491], [8.561, 5.225, 9.414], [4.158, 2.668, 6.381], [1.613, 4.786, 11.063], [6.376, 6.975, 4.878], [4.564, 8.581, 8.482], [7.104, 7.23, 10.591], [10.521, 1.914, 5.221], [0.59, 3.31, 7.208], [9.363, 9.068, 3.455], [7.612, 3.707, 3.824], [2.577, 2.554, 8.292], [8.445, 3.481, 0.135], [4.927, 3.843, 4.083]], "Ta": [[8.679, 2.777, 9.608], [3.507, 9.123, 5.423], [6.448, 5.301, 3.996], [0.808, 1.833, 8.888], [8.885, 10.453, 11.086], [11.178, 8.986, 3.923], [9.049, 6.834, 10.284], [11.153, 2.946, 3.56], [3.198, 7.208, 2.954], [6.727, 11.097, 6.029], [6.649, 0.247, 2.751], [1.016, 0.356, 1.146], [2.982, 10.167, 8.557], [4.21, 9.748, 0.511], [6.434, 8.684, 8.919], [2.402, 3.511, 6.525], [3.327, 4.059, 0.137], [7.918, 3.379, 1.97], [1.276, 6.884, 9.129]]}}, "structure_relaxed_by_dft": {"cubic_cell_side_angstrom": 11.081, "positions_angstrom": {"Al": [[6.156, 8.301, 3.835], [5.626, 2.709, 5.298], [9.536, 5.922, 4.858], [9.955, 6.93, 7.092], [10.092, 3.295, 6.321], [3.209, 3.99, 3.372], [10.18, 0.354, 6.077]], "Hf": [[4.252, 6.307, 7.792], [4.812, 2.288, 8.306], [5.848, 6.575, 0.968], [7.175, 4.8, 7.606], [0.315, 5.906, 1.228], [8.873, 7.618, 2.233]], "O": [[6.196, 1.538, 6.824], [10.545, 2.986, 9.441], [2.865, 5.197, 6.573], [0.137, 5.887, 7.783], [4.646, 5.406, 11.063], [8.36, 6.158, 3.607], [5.119, 4.482, 7.922], [10.346, 4.346, 4.883], [8.476, 0.003, 6.031], [4.142, 2.763, 10.176], [9.28, 7.696, 8.51], [0.037, 10.224, 5.25], [6.801, 4.986, 1.841], [1.248, 1.683, 10.761], [4.713, 10.399, 5.588], [9.432, 2.374, 2.533], [3.11, 3.741, 1.65], [7.904, 9.664, 9.486], [8.703, 5.823, 6.466], [1.983, 3.159, 4.469], [9.075, 8.509, 0.374], [4.421, 8.55, 3.692], [2.932, 0.025, 1.193], [2.624, 5.608, 3.759], [2.343, 9.744, 6.756], [2.035, 6.947, 1.434], [6.447, 4.293, 5.74], [2.029, 8.314, 4.119], [6.773, 3.014, 8.935], [6.85, 7.932, 2.246], [8.761, 3.316, 7.445], [4.31, 7.959, 1.22], [6.558, 9.518, 7.267], [6.353, 6.748, 7.999], [4.202, 0.234, 8.511], [10.435, 7.391, 5.429], [6.306, 1.288, 4.383], [8.553, 1.091, 10.062], [1.518, 11.057, 8.931], [9.314, 6.011, 0.891], [5.203, 10.609, 2.061], [10.661, 0.915, 7.662], [0.262, 4.32, 2.404], [5.597, 9.692, 10.454], [10.691, 10.712, 0.051], [11.005, 6.929, 10.434], [2.8, 9.36, 10.463], [4.02, 7.53, 6.178], [4.898, 6.11, 2.806], [0.667, 9.971, 2.42], [10.838, 7.182, 2.765], [6.576, 1.945, 1.804], [6.848, 9.909, 4.183], [0.903, 1.562, 2.554], [3.002, 5.455, 9.168], [8.034, 10.807, 1.507], [1.963, 7.881, 8.549], [8.478, 5.189, 9.317], [4.092, 2.58, 6.264], [1.362, 4.874, 10.8], [6.318, 6.887, 4.858], [4.487, 8.318, 8.66], [7.015, 7.237, 10.461], [10.344, 1.901, 5.177], [0.605, 3.232, 7.082], [9.304, 9.144, 3.409], [7.688, 3.73, 3.78], [2.578, 2.517, 8.17], [8.515, 3.533, 0.197], [4.872, 3.748, 3.953]], "Ta": [[8.637, 2.89, 9.506], [3.435, 9.054, 5.405], [6.402, 5.239, 3.949], [0.825, 1.804, 8.789], [8.851, 10.444, 10.915], [0.031, 8.956, 3.888], [8.967, 6.835, 10.165], [10.977, 2.864, 3.5], [3.156, 7.134, 2.907], [6.627, 10.951, 6.0], [6.68, 0.239, 2.76], [1.114, 0.381, 1.104], [2.919, 9.922, 8.596], [4.194, 9.713, 0.561], [6.388, 8.558, 8.883], [2.38, 3.478, 6.361], [3.248, 4.189, 10.929], [7.825, 3.296, 1.938], [1.254, 6.329, 9.171]]}}, "run_times": ["melt and quench on the learned potential PET-MAD-S 1.6 (with VASP's single points, to correct its pressure), 6 runs (102 atoms): 6,122 to 8,580 s each on 4 vCPUs (AMD EPYC, Intel Xeon).", "r²SCAN+rVV10 relaxation in VASP, 6 runs (102 atoms): 417 to 2,118 s each on 16 vCPUs (AMD EPYC, Intel Xeon).", "r²SCAN response to a field in VASP, 4 runs (102 atoms): 1,890 to 3,212 s each on 16 vCPUs (AMD EPYC).", "r²SCAN+rVV10 force constants in VASP, 4 runs (102 atoms): 664 to 920 s each on 16 vCPUs (AMD EPYC).", "r²SCAN+rVV10 elastic constants in VASP, 6 runs (102 atoms): 1,157 to 1,401 s each on 16 vCPUs (AMD EPYC, Intel Xeon).", "HSE06 levels in VASP, 4 runs (102 atoms): 234 to 467 s each on 16 vCPUs (AMD EPYC).", "r²SCAN optical spectrum in VASP, 4 runs (102 atoms): 640 to 1,152 s each on 16 vCPUs (AMD EPYC)."]}